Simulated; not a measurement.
{"film": "amorphous In–Ga–Zn oxide (In:Ga:Zn = 1:4:1)", "defect": "none", "method": "Plane-wave PAW DFT in VASP 6.6.1, with the potentials In_d, Ga_d_GW, Zn, O and H, at 450 eV, in a periodic amorphous cell of about 72 metal atoms, made self-consistent at the one k-point (¼, ¼, ¼). Each run begins with a rough one in PBEsol, which in a charged cell gives a BRMIX warning, as it starts from neutral atoms. Every run is a single point at a structure that r²SCAN relaxed in our DFT code, in a cell that a learned potential had quenched. The O K edge is the absorption of X-rays by one O's 1s electron, in the dipole approximation, as the mean of three polarisations. The cell is made self-consistent, without spin, with a whole 1s electron or half of one taken from that O and from the cell, in the meta-GGA r²SCAN or LAK. With that density held, the empty levels are found at four special k-points. A line's energy is its level, plus the cost in total energy of the whole hole in the same functional, plus one constant for each method, which puts crystalline ZnO's highest peak at 537.6 eV, the median of seven published spectra, which span 1.1 eV. Lines are Gaussians, 1 eV wide at half height, and there are no vibrations or excitations of a second electron. Everything is for 528 to 548 eV. The edge is where the cross-section first reaches 0.25 Mb, the mean energy is weighted by it, and a peak is a maximum that stands out by 3% of the highest. An initial-state shift is the depth of r²SCAN's 1s level with no hole, less the mean in the perfect cell. The O were drawn at random. In, Ga and Zn count as bonded to O within 2.65, 2.35 and 2.5 Å, and to H within 2.45, 2.2 and 2.25, and H to O within 1.3.", "film's_making": "The film is modelled by 8 cubic, periodic and stoichiometric cells of 174 atoms, with no surface and no hydrogen of their own. A learned potential cooled each from a melt, at 10 K/ps from 1,900 to 700 K, at no pressure. r²SCAN relaxed the cells to zero pressure, though a cube keeps a shear stress of about 1 GPa, and aged them: it put a vacancy (neutral, and +2) or a proton at each O, or a hydride beside each metal atom, relaxed, undid that and relaxed again, and kept any form that was over 0.04 eV lower with no O–O or metal–metal bond. A wider search can still find lower ones. A sputtered or ALD film isn't made so, and its structure may differ.", "known_errors": "At three sites in r²SCAN with a whole hole, a 3×3×3 mesh in place of the four k-points changed the cross-section by 1% on average, and moved the edge and peaks by at most 0.1 eV, though a faint peak can come or go. No larger cell was tried, and no second code has repeated a spectrum.", "lab_check": "Six measured peaks of crystalline β-Ga₂O₃, In₂O₃ and Mg(OH)₂ were compared with our nearest ones. On the scale that we had fixed beforehand, from the highest peaks of ZnO and MgO, r²SCAN's with a whole hole were 1.0 eV off on average, or 30% of the peaks' spacing, which misses our bar of 15%. That matched different peaks of MgO, so after seeing the spectra we set the scale here on ZnO alone. On it the miss is 0.5 eV (15%) with a whole hole in either functional, which is no fresh test. Half a hole does as well on the oxides, but gives no separate first peak in the hydroxide. The heights weren't checked, and we found no measured spectrum of a film like these or of a defect.", "series": "O K edges: perfect cells of amorphous In–Ga–Zn oxide (In:Ga:Zn = 1:4:1)", "cell": {"name": "cell 7", "atoms": "In12 Ga48 Zn12 O102", "side_Å": 12.89, "film's_density_g/cm³": 5.53}, "atoms": [{"O": "atom 101", "neighbours_(and_how_many_O_each_metal_has)": "Ga at 1.84 Å (4 O), Ga at 1.89 Å (4 O), Zn at 1.96 Å (4 O)", "initial-state_shift_in_r²SCAN_eV": 0.1, "cross-section_in_Mb_at_every_0.5_eV_from_528_eV": {"r²SCAN, whole hole": "0.00 0.00 0.00 0.00 0.00 0.00 0.01 0.04 0.12 0.27 0.45 0.63 0.80 0.88 0.85 0.96 1.16 1.13 0.97 0.95 1.00 0.86 0.76 0.78 0.70 0.49 0.35 0.32 0.33 0.37 0.38 0.36 0.33 0.30 0.29 0.29 0.31 0.34 0.34 0.33 0.32"}, "peaks_in_eV_(and_Mb)": {"r²SCAN, whole hole": "536.2 (1.18), 537.9 (1.01), 542.9 (0.38)", "r²SCAN, half a hole": "536.2 (1.17), 537.9 (1.33), 539.5 (1.08)", "LAK, whole hole": "534.3 (0.85), 536.1 (1.17), 537.9 (0.98), 542.9 (0.38)"}, "edge_eV": {"r²SCAN, whole hole": 532.45, "r²SCAN, half a hole": 532.51, "LAK, whole hole": 532.41}, "mean_energy_eV": {"r²SCAN, whole hole": 538.6, "r²SCAN, half a hole": 539.05, "LAK, whole hole": 538.57}}, {"O": "atom 127", "neighbours_(and_how_many_O_each_metal_has)": "Ga at 1.80 Å (4 O), Ga at 1.85 Å (4 O), Ga at 1.93 Å (5 O)", "initial-state_shift_in_r²SCAN_eV": 0.52, "cross-section_in_Mb_at_every_0.5_eV_from_528_eV": {"r²SCAN, whole hole": "0.00 0.00 0.00 0.00 0.00 0.00 0.00 0.00 0.03 0.10 0.20 0.34 0.51 0.78 1.14 1.35 1.33 1.24 1.09 0.94 0.80 0.69 0.67 0.65 0.62 0.61 0.59 0.51 0.44 0.40 0.41 0.46 0.49 0.41 0.32 0.29 0.26 0.25 0.25 0.27 0.30"}, "peaks_in_eV_(and_Mb)": {"r²SCAN, whole hole": "535.6 (1.36), 543.9 (0.49)", "r²SCAN, half a hole": "536.9 (1.45), 540.5 (0.87), 543.6 (0.67)", "LAK, whole hole": "535.6 (1.36), 543.9 (0.48)"}, "edge_eV": {"r²SCAN, whole hole": 533.18, "r²SCAN, half a hole": 533.54, "LAK, whole hole": 533.15}, "mean_energy_eV": {"r²SCAN, whole hole": 538.87, "r²SCAN, half a hole": 539.42, "LAK, whole hole": 538.84}}, {"O": "atom 78", "neighbours_(and_how_many_O_each_metal_has)": "Ga at 1.85 Å (4 O), Ga at 2.01 Å (5 O), In at 2.04 Å (6 O)", "initial-state_shift_in_r²SCAN_eV": -0.36, "cross-section_in_Mb_at_every_0.5_eV_from_528_eV": {"r²SCAN, whole hole": "0.00 0.00 0.00 0.00 0.00 0.01 0.04 0.09 0.17 0.33 0.59 0.86 0.96 0.91 0.75 0.61 0.63 0.76 0.85 0.89 0.92 0.87 0.76 0.67 0.64 0.59 0.55 0.53 0.46 0.43 0.41 0.38 0.40 0.40 0.38 0.36 0.33 0.30 0.28 0.26 0.27"}, "peaks_in_eV_(and_Mb)": {"r²SCAN, whole hole": "534.0 (0.96), 538.0 (0.92)", "r²SCAN, half a hole": "534.2 (0.92), 538.4 (1.07)", "LAK, whole hole": "533.9 (0.92), 537.6 (0.85)"}, "edge_eV": {"r²SCAN, whole hole": 532.28, "r²SCAN, half a hole": 532.26, "LAK, whole hole": 532.22}, "mean_energy_eV": {"r²SCAN, whole hole": 538.73, "r²SCAN, half a hole": 539.11, "LAK, whole hole": 538.71}}, {"O": "atom 165", "neighbours_(and_how_many_O_each_metal_has)": "Ga at 1.86 Å (5 O), Ga at 1.89 Å (5 O), In at 2.11 Å (5 O)", "initial-state_shift_in_r²SCAN_eV": -0.29, "cross-section_in_Mb_at_every_0.5_eV_from_528_eV": {"r²SCAN, whole hole": "0.00 0.00 0.00 0.00 0.00 0.01 0.03 0.12 0.25 0.35 0.54 0.77 0.92 1.07 1.21 0.94 0.67 0.63 0.62 0.64 0.64 0.67 0.70 0.67 0.65 0.64 0.63 0.59 0.51 0.43 0.40 0.40 0.42 0.40 0.37 0.37 0.36 0.33 0.32 0.30 0.29"}, "peaks_in_eV_(and_Mb)": {"r²SCAN, whole hole": "534.9 (1.21), 538.9 (0.70)", "r²SCAN, half a hole": "535.2 (1.27), 541.1 (0.85)", "LAK, whole hole": "534.8 (1.24), 538.9 (0.65)"}, "edge_eV": {"r²SCAN, whole hole": 532.02, "r²SCAN, half a hole": 531.99, "LAK, whole hole": 531.99}, "mean_energy_eV": {"r²SCAN, whole hole": 538.71, "r²SCAN, half a hole": 539.11, "LAK, whole hole": 538.66}}, {"O": "atom 80", "neighbours_(and_how_many_O_each_metal_has)": "Ga at 1.91 Å (4 O), Zn at 1.98 Å (4 O), In at 2.12 Å (6 O), In at 2.24 Å (5 O)", "initial-state_shift_in_r²SCAN_eV": 0.53, "cross-section_in_Mb_at_every_0.5_eV_from_528_eV": {"r²SCAN, whole hole": "0.00 0.00 0.00 0.00 0.00 0.00 0.00 0.02 0.06 0.16 0.44 0.88 1.14 1.06 0.91 0.92 0.85 0.72 0.76 0.92 1.02 1.02 0.87 0.71 0.65 0.61 0.55 0.45 0.36 0.35 0.33 0.27 0.23 0.24 0.29 0.31 0.29 0.31 0.33 0.35 0.36"}, "peaks_in_eV_(and_Mb)": {"r²SCAN, whole hole": "534.1 (1.14), 538.2 (1.03)", "r²SCAN, half a hole": "534.1 (0.95), 535.4 (0.98), 538.1 (1.31)", "LAK, whole hole": "534.1 (1.12), 538.1 (0.98)"}, "edge_eV": {"r²SCAN, whole hole": 532.71, "r²SCAN, half a hole": 532.58, "LAK, whole hole": 532.67}, "mean_energy_eV": {"r²SCAN, whole hole": 538.55, "r²SCAN, half a hole": 538.92, "LAK, whole hole": 538.53}}, {"O": "atom 137", "neighbours_(and_how_many_O_each_metal_has)": "Ga at 1.86 Å (4 O), In at 2.05 Å (5 O), In at 2.16 Å (5 O)", "initial-state_shift_in_r²SCAN_eV": 0.17, "cross-section_in_Mb_at_every_0.5_eV_from_528_eV": {"r²SCAN, whole hole": "0.00 0.00 0.00 0.00 0.00 0.01 0.08 0.16 0.32 0.69 0.82 0.70 0.75 0.95 1.01 0.85 0.78 0.83 0.83 0.74 0.65 0.60 0.55 0.53 0.50 0.45 0.43 0.41 0.37 0.33 0.33 0.31 0.29 0.33 0.36 0.37 0.39 0.45 0.49 0.45 0.41"}, "peaks_in_eV_(and_Mb)": {"r²SCAN, whole hole": "532.9 (0.83), 534.8 (1.03), 536.7 (0.85), 546.9 (0.49)", "r²SCAN, half a hole": "532.9 (0.72), 535.1 (1.06), 536.7 (1.09), 546.6 (0.54)", "LAK, whole hole": "532.8 (0.80), 534.8 (1.05), 536.7 (0.81), 546.8 (0.47)"}, "edge_eV": {"r²SCAN, whole hole": 531.85, "r²SCAN, half a hole": 531.73, "LAK, whole hole": 531.83}, "mean_energy_eV": {"r²SCAN, whole hole": 538.53, "r²SCAN, half a hole": 538.75, "LAK, whole hole": 538.5}}, {"O": "atom 122", "neighbours_(and_how_many_O_each_metal_has)": "Ga at 1.82 Å (4 O), Ga at 1.98 Å (5 O), In at 2.22 Å (5 O)", "initial-state_shift_in_r²SCAN_eV": -0.21, "cross-section_in_Mb_at_every_0.5_eV_from_528_eV": {"r²SCAN, whole hole": "0.00 0.00 0.00 0.00 0.00 0.01 0.03 0.09 0.24 0.54 0.83 0.99 0.97 0.93 0.93 0.85 0.71 0.65 0.62 0.60 0.68 0.74 0.72 0.67 0.61 0.54 0.46 0.40 0.38 0.37 0.40 0.44 0.46 0.46 0.49 0.48 0.45 0.41 0.34 0.27 0.25"}, "peaks_in_eV_(and_Mb)": {"r²SCAN, whole hole": "533.6 (1.00), 538.5 (0.74), 545.2 (0.49)", "r²SCAN, half a hole": "535.2 (1.06), 539.3 (0.89), 545.1 (0.57)", "LAK, whole hole": "533.6 (1.00), 538.5 (0.69), 545.0 (0.48)"}, "edge_eV": {"r²SCAN, whole hole": 532.01, "r²SCAN, half a hole": 532.01, "LAK, whole hole": 531.95}, "mean_energy_eV": {"r²SCAN, whole hole": 538.67, "r²SCAN, half a hole": 539.0, "LAK, whole hole": 538.63}}, {"O": "atom 150", "neighbours_(and_how_many_O_each_metal_has)": "Ga at 1.91 Å (5 O), Ga at 1.97 Å (6 O), Ga at 2.02 Å (5 O), Zn at 2.17 Å (5 O)", "initial-state_shift_in_r²SCAN_eV": -0.63, "cross-section_in_Mb_at_every_0.5_eV_from_528_eV": {"r²SCAN, whole hole": "0.00 0.00 0.00 0.00 0.00 0.00 0.02 0.06 0.13 0.25 0.46 0.69 0.74 0.78 0.85 0.86 0.71 0.56 0.53 0.58 0.71 0.95 1.12 1.14 1.24 1.29 1.07 0.77 0.59 0.53 0.48 0.43 0.38 0.29 0.23 0.21 0.20 0.21 0.22 0.25 0.29"}, "peaks_in_eV_(and_Mb)": {"r²SCAN, whole hole": "535.3 (0.87), 540.3 (1.30)", "r²SCAN, half a hole": "535.4 (0.85), 540.5 (1.61)", "LAK, whole hole": "535.3 (0.85), 540.4 (1.23)"}, "edge_eV": {"r²SCAN, whole hole": 532.49, "r²SCAN, half a hole": 532.49, "LAK, whole hole": 532.48}, "mean_energy_eV": {"r²SCAN, whole hole": 538.99, "r²SCAN, half a hole": 539.51, "LAK, whole hole": 539.02}}], "mean_spectrum_of_those_atoms": {"cross-section_in_Mb_at_every_0.5_eV_from_528_eV": {"r²SCAN, whole hole": "0.00 0.00 0.00 0.00 0.00 0.00 0.03 0.07 0.17 0.34 0.54 0.73 0.85 0.92 0.96 0.92 0.86 0.82 0.78 0.78 0.80 0.80 0.77 0.73 0.70 0.65 0.58 0.50 0.43 0.40 0.39 0.38 0.38 0.36 0.34 0.33 0.32 0.33 0.32 0.31 0.31", "r²SCAN, half a hole": "0.00 0.00 0.00 0.00 0.00 0.01 0.04 0.09 0.19 0.32 0.47 0.62 0.73 0.81 0.91 0.94 0.91 0.90 0.91 0.95 0.98 0.96 0.92 0.92 0.92 0.88 0.81 0.69 0.60 0.55 0.51 0.50 0.47 0.43 0.41 0.39 0.39 0.38 0.36 0.35 0.37", "LAK, whole hole": "0.00 0.00 0.00 0.00 0.00 0.01 0.03 0.08 0.18 0.35 0.55 0.72 0.83 0.91 0.94 0.89 0.84 0.79 0.75 0.75 0.76 0.75 0.72 0.70 0.67 0.62 0.55 0.48 0.42 0.40 0.39 0.38 0.38 0.35 0.34 0.33 0.32 0.32 0.31 0.30 0.30"}, "peaks_in_eV_(and_Mb)": {"r²SCAN, whole hole": "535.0 (0.96)", "r²SCAN, half a hole": "535.3 (0.95), 538.1 (0.98)", "LAK, whole hole": "534.9 (0.94)"}, "edge_eV": {"r²SCAN, whole hole": 532.27, "r²SCAN, half a hole": 532.26, "LAK, whole hole": 532.23}, "mean_energy_eV": {"r²SCAN, whole hole": 538.71, "r²SCAN, half a hole": 539.11, "LAK, whole hole": 538.69}}, "run_times": ["r²SCAN ground state, with core levels and field gradients, in VASP (174 atoms): 881 s on 16 vCPUs (AMD EPYC).", "r²SCAN single point with a core hole, and its absorption at that density, in VASP, 8 runs (174 atoms): 1,594 to 2,928 s each on 16 vCPUs (AMD EPYC, Intel Xeon).", "r²SCAN single point with half a core hole, and its absorption at that density, in VASP, 8 runs (174 atoms): 1,724 to 3,724 s each on 16 vCPUs (AMD EPYC, Intel Xeon).", "LAK single point with a core hole, and its absorption at that density, in VASP, 8 runs (174 atoms): 1,665 to 2,851 s each on 16 vCPUs (AMD EPYC, Intel Xeon).", "LAK ground state, with core levels and field gradients, in VASP (174 atoms): 673 s on 16 vCPUs (AMD EPYC)."]}